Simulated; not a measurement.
{"film": "amorphous InGaZnO₄", "defect": "none", "method": "Plane-wave PAW DFT in VASP 6.6.1, with the potentials In_d, Ga_d_GW, Zn, O and H, at 450 eV, in a periodic amorphous cell of about 72 metal atoms, made self-consistent at the one k-point (¼, ¼, ¼). Each run begins with a rough one in PBEsol, which in a charged cell gives a BRMIX warning, as it starts from neutral atoms. Every run is a single point at a structure that r²SCAN relaxed in our DFT code, in a cell that a learned potential had quenched. r²SCAN and LAK are meta-GGAs, and HSE06 is a screened hybrid. A quadrupole coupling, as NMR sees it, is C_Q = eQV_zz/h, where V_zz is the largest principal value in size of the electric field gradient at the nucleus, with the atoms at rest and no spin. η is that tensor's asymmetry, from 0 to 1, and near 1 the sign of C_Q means little. Q is 2.85783 for ²H, −25.58 for ¹⁷O, 772 for ¹¹⁵In, 107 for ⁷¹Ga and 122 for ⁶⁷Zn, in mb (Pyykkö, Mol. Phys. 116, 1328, 2018), the last good to 8%. The cores are frozen, so their polarisation is left out. Semicore r²SCAN frees the s and p shells under the metals' d shells, with their _sv_GW potentials at 520 eV. In, Ga and Zn count as bonded to O within 2.65, 2.35 and 2.5 Å, and to H within 2.45, 2.2 and 2.25, and H to O within 1.3.", "film's_making": "The film is modelled by 8 cubic, periodic and stoichiometric cells of 168 atoms, with no surface and no hydrogen of their own. A learned potential cooled each from a melt, at 10 K/ps from 1,900 to 700 K, at no pressure. r²SCAN relaxed the cells to zero pressure, though a cube keeps a shear stress of about 1 GPa, and aged them: it put a vacancy (neutral, and +2) or a proton at each O, or a hydride beside each metal atom, relaxed, undid that and relaxed again, and kept any form that was over 0.04 eV lower with no O–O or metal–metal bond. A wider search can still find lower ones. A sputtered or ALD film isn't made so, and its structure may differ.", "known_errors": "Against PySCF's r²SCAN with all electrons in 11 small molecules, the gradients at In, Ga and Zn were on average 10 to 12% too small with the usual potentials, and 2 to 4% with semicore ones, which free the next s and p shells. With either they were about 4% too small at O, and 3% too large at H. In four cells of amorphous InGaZnO₄, semicore potentials raised In's by 10%, Ga's by 9% and Zn's by 4%. No value here is corrected for that. In five defects' cells with the usual potentials, a cutoff of 600 eV or four k-points moved an element's in r²SCAN by under 1% on average. No larger cell was tried, and no second code has repeated a film.", "lab_check": "Against seven measured couplings of Zn, Ga and O in crystalline oxides and hydroxides, r²SCAN's median miss was 20%, which misses our bar of 15%, LAK's 20% and HSE06's 18%. r²SCAN's were 20 to 26% too small at three Ga, 43% at the one Zn, and up to 17% too large at three O. With semicore potentials, which we tried afterwards, its median miss was 18%. We found none at In or H, or in a film.", "series": "Quadrupole couplings: perfect cells of amorphous InGaZnO₄", "cell": {"name": "cell 4", "atoms": "In24 Ga24 Zn24 O96", "side_Å": 12.96, "film's_density_g/cm³": 5.84}, "¹¹⁵In": {"columns": "the atom (and its neighbours), its shortest and longest bonds in Å, C_Q in MHz in r²SCAN, LAK, HSE06 and semicore r²SCAN, and η in r²SCAN", "rows": ["0 (5 O) 2.05 2.32 387 384 408 423 0.58", "1 (6 O) 2.07 2.32 -202 -201 -213 -215 0.82", "2 (6 O) 2.05 2.50 -119 -119 -122 -130 0.87", "3 (6 O) 2.17 2.25 153 150 160 172 0.20", "4 (5 O) 2.05 2.30 241 239 253 269 0.90", "5 (5 O) 2.06 2.21 -127 -124 -135 -142 0.63", "6 (6 O) 2.12 2.29 131 130 135 138 0.63", "7 (5 O) 2.09 2.22 -114 113 -122 -131 0.99", "8 (5 O) 2.06 2.17 -126 -125 -135 -150 0.35", "9 (5 O) 2.05 2.21 228 225 237 244 0.45", "10 (6 O) 2.09 2.27 -125 -122 -132 -131 0.78", "11 (6 O) 2.07 2.37 -109 -107 -113 -119 0.43", "12 (5 O) 2.01 2.36 -253 -249 -269 -264 0.28", "13 (4 O) 2.02 2.18 -147 -144 -158 -161 0.52", "14 (5 O) 2.01 2.48 252 249 267 267 0.31", "15 (6 O) 2.06 2.34 -261 -261 -275 -290 0.53", "16 (5 O) 2.06 2.25 -172 -170 -183 -191 0.67", "17 (4 O) 2.03 2.11 221 218 234 241 0.34", "18 (6 O) 2.11 2.33 -152 -151 -160 -168 0.71", "19 (5 O) 2.10 2.18 107 104 112 118 0.21", "20 (5 O) 2.06 2.51 292 288 307 326 0.30", "21 (6 O) 2.09 2.37 230 228 242 243 0.63", "22 (5 O) 2.07 2.22 250 247 266 279 0.95", "23 (6 O) 2.04 2.45 74 73 78 86 0.75"], "mean_size_of_C_Q_MHz": {"all": {"r²SCAN": 186, "LAK": 184, "HSE06": 197, "semicore r²SCAN": 204}, "the 12 with 5 O": {"r²SCAN": 212, "LAK": 210, "HSE06": 224, "semicore r²SCAN": 234}, "the 10 with 6 O": {"r²SCAN": 156, "LAK": 154, "HSE06": 163, "semicore r²SCAN": 169}}}, "⁷¹Ga": {"columns": "the atom (and its neighbours), its shortest and longest bonds in Å, C_Q in MHz in r²SCAN, LAK, HSE06 and semicore r²SCAN, and η in r²SCAN", "rows": ["24 (4 O) 1.83 1.88 15.5 15.6 16.1 16.8 0.52", "25 (5 O) 1.93 1.97 16.6 16.7 17.1 18.7 0.25", "26 (4 O) 1.81 1.87 -12.4 -12.3 -12.8 -13.0 0.58", "27 (4 O) 1.84 1.90 -19.3 -19.4 -20.1 -21.3 0.59", "28 (4 O) 1.83 1.86 20.0 19.9 20.5 21.9 0.56", "29 (4 O) 1.86 1.93 14.6 14.8 15.0 15.4 0.67", "30 (5 O) 1.83 2.08 15.3 15.5 15.9 16.1 0.61", "31 (6 O) 1.92 2.09 13.6 13.8 14.0 14.2 0.40", "32 (4 O) 1.81 1.88 15.7 15.8 16.5 17.1 0.94", "33 (4 O) 1.79 1.90 -24.3 -24.3 -25.2 -26.6 0.30", "34 (4 O) 1.81 1.87 17.2 17.3 17.9 18.4 0.66", "35 (4 O) 1.82 1.89 -12.4 -12.4 -12.9 -13.6 0.39", "36 (4 O) 1.83 1.90 -14.7 -14.7 15.3 -16.3 0.99", "37 (4 O) 1.81 1.91 -12.5 -12.5 -13.3 -13.4 0.20", "38 (4 O) 1.82 1.86 -11.7 -11.7 -12.4 -13.1 0.42", "39 (6 O) 1.90 2.15 -6.5 -6.5 -6.8 -7.0 0.17", "40 (5 O) 1.84 2.02 -14.9 -14.9 -15.3 -16.4 0.74", "41 (5 O) 1.90 2.01 9.1 9.1 9.5 9.9 0.94", "42 (4 O) 1.83 1.93 19.8 20.0 20.4 21.2 0.40", "43 (4 O) 1.80 1.92 22.3 22.3 23.2 24.3 0.68", "44 (4 O) 1.82 1.94 24.7 24.7 25.7 26.8 0.46", "45 (5 O) 1.90 2.11 -10.3 -10.4 -10.6 -11.2 0.83", "46 (4 O) 1.79 1.96 26.3 26.6 27.3 28.1 0.52", "47 (4 O) 1.82 1.88 16.3 16.2 16.8 17.8 0.87"], "mean_size_of_C_Q_MHz": {"all": {"r²SCAN": 16.1, "LAK": 16.1, "HSE06": 16.7, "semicore r²SCAN": 17.4}, "the 17 with 4 O": {"r²SCAN": 17.6, "LAK": 17.7, "HSE06": 18.3, "semicore r²SCAN": 19.1}, "the 5 with 5 O": {"r²SCAN": 13.2, "LAK": 13.3, "HSE06": 13.7, "semicore r²SCAN": 14.5}}}, "⁶⁷Zn": {"columns": "the atom (and its neighbours), its shortest and longest bonds in Å, C_Q in MHz in r²SCAN, LAK, HSE06 and semicore r²SCAN, and η in r²SCAN", "rows": ["48 (4 O) 1.92 2.02 18.5 18.9 18.9 19.4 0.34", "49 (4 O) 1.85 2.07 -27.9 -28.1 -29.4 -28.5 0.41", "50 (4 O) 1.89 2.06 -25.4 -25.6 -26.2 -26.2 0.72", "51 (4 O) 1.93 2.07 17.1 17.4 17.7 17.4 0.44", "52 (4 O) 1.94 2.06 19.1 19.4 19.3 19.9 0.53", "53 (4 O) 1.89 2.12 -30.4 -30.6 -31.9 -31.6 0.49", "54 (4 O) 1.91 2.13 -22.9 -23.3 -23.9 -24.2 0.42", "55 (4 O) 1.89 1.99 22.3 22.7 22.7 22.3 0.40", "56 (5 O) 1.97 2.29 -23.8 -24.3 -24.5 -24.9 0.51", "57 (4 O) 1.91 2.03 16.7 17.1 17.0 17.0 0.34", "58 (4 O) 1.92 2.12 27.3 27.9 27.8 27.9 0.43", "59 (3 O) 1.87 1.91 53.4 54.4 54.0 55.6 0.22", "60 (4 O) 1.89 2.06 -17.7 -17.9 -18.5 -18.1 0.72", "61 (4 O) 1.93 2.13 23.4 23.8 23.9 24.4 0.41", "62 (4 O) 1.93 2.10 -17.6 -17.8 -18.7 -18.8 0.14", "63 (4 O) 1.91 2.17 -19.2 -19.4 -19.8 -20.9 0.93", "64 (4 O) 1.85 2.11 -31.2 -31.4 -32.9 -31.3 0.78", "65 (4 O) 1.88 2.05 -22.8 -23.1 -23.9 -23.4 0.76", "66 (4 O) 1.88 2.23 23.9 24.5 24.3 24.4 0.69", "67 (4 O) 1.90 2.25 27.0 27.6 -28.0 -28.6 1.00", "68 (4 O) 1.92 2.01 -18.4 -18.7 -19.2 -18.8 0.96", "69 (4 O) 1.89 2.07 -19.4 -19.6 -20.1 -21.1 0.43", "70 (5 O) 1.95 2.18 -16.2 -16.4 -16.9 -17.4 0.64", "71 (4 O) 1.86 2.08 -21.6 -21.7 -22.5 -21.2 0.68"], "mean_size_of_C_Q_MHz": {"all": {"r²SCAN": 23.5, "LAK": 23.8, "HSE06": 24.3, "semicore r²SCAN": 24.3}, "the 21 with 4 O": {"r²SCAN": 22.4, "LAK": 22.7, "HSE06": 23.2, "semicore r²SCAN": 23.1}}}, "¹⁷O": {"columns": "the atom (and its neighbours), its shortest and longest bonds in Å, C_Q in MHz in r²SCAN, LAK, HSE06 and semicore r²SCAN, and η in r²SCAN", "rows": ["72 (InGaZn2) 1.82 2.48 -2.15 -2.10 -2.23 -2.15 0.68", "73 (In2Ga) 1.85 2.14 5.42 5.03 5.67 5.43 0.23", "74 (In2Zn2) 1.98 2.20 -1.96 -1.85 -2.07 -1.95 0.67", "75 (In3) 2.02 2.21 5.36 4.96 5.57 5.35 0.76", "76 (InGaZn2) 1.83 2.32 -2.79 -2.56 -2.95 -2.80 0.87", "77 (In2Ga) 1.84 2.17 5.38 4.96 5.66 5.39 0.58", "78 (InGaZn2) 1.85 2.23 2.26 2.19 2.35 2.26 0.77", "79 (InGa2Zn) 1.87 2.17 3.52 3.29 3.67 3.51 0.76", "80 (In2Zn2) 1.96 2.30 -3.18 -2.96 -3.40 -3.16 0.37", "81 (GaZn2) 1.86 1.96 5.52 5.17 5.68 5.53 0.40", "82 (In2Zn2) 2.02 2.16 1.70 1.53 1.87 1.70 0.92", "83 (InGaZn) 1.81 2.13 4.00 3.68 4.20 4.01 0.31", "84 (GaZn3) 1.93 2.13 -1.62 -1.56 -1.65 -1.61 0.26", "85 (Ga2Zn) 1.82 2.06 4.90 4.68 5.00 4.91 0.48", "86 (InGaZn) 1.85 2.07 -3.99 -3.75 -4.16 -4.01 0.88", "87 (In3) 2.05 2.19 5.06 4.57 5.38 5.05 0.69", "88 (In2Ga) 1.85 2.14 -3.70 -3.48 -3.86 -3.69 0.76", "89 (InZn2) 1.89 2.11 4.80 4.41 5.05 4.81 0.32", "90 (GaZn2) 1.83 1.93 5.15 4.77 5.34 5.16 0.40", "91 (In2Ga) 1.93 2.20 4.40 4.17 4.65 4.40 0.48", "92 (In3Zn) 1.91 2.27 2.39 2.20 2.47 2.38 0.42", "93 (In3) 2.05 2.15 4.75 4.38 4.99 4.75 0.27", "94 (InGaZn) 1.83 2.18 5.27 4.88 5.50 5.27 0.13", "95 (Ga2Zn) 1.83 2.02 6.09 5.69 6.27 6.09 0.21", "96 (Ga2Zn2) 1.88 2.07 4.09 3.82 4.24 4.09 0.31", "97 (InGaZn) 1.81 2.21 4.48 4.03 4.75 4.49 0.43", "98 (In2GaZn) 1.98 2.25 0.80 0.72 -0.89 0.79 0.97", "99 (GaZn2) 1.84 1.98 4.12 3.93 4.25 4.12 0.39", "100 (InZn2) 1.89 2.03 5.44 4.96 5.67 5.45 0.63", "101 (InGaZn) 1.84 2.01 4.89 4.59 5.07 4.89 0.55", "102 (Ga2Zn2) 1.88 2.08 2.30 2.11 2.43 2.31 0.43", "103 (Ga2Zn) 1.80 2.00 5.75 5.43 5.91 5.77 0.26", "104 (GaZn2) 1.86 2.06 3.31 3.08 3.43 3.31 0.88", "105 (In3) 2.04 2.10 5.02 4.51 5.36 5.02 0.29", "106 (GaZn3) 1.81 2.17 2.28 2.16 2.38 2.28 0.52", "107 (InZn3) 1.87 2.18 -2.34 -2.24 -2.44 -2.34 0.90", "108 (InGa2Zn) 1.90 2.32 2.99 2.89 3.01 2.99 0.79", "109 (GaZn2) 1.87 2.05 3.28 3.12 3.34 3.30 0.62", "110 (InGa2) 1.87 2.29 4.82 4.55 5.02 4.84 0.12", "111 (InGaZn) 1.90 2.11 4.89 4.43 5.18 4.90 0.44", "112 (InGa2) 1.81 2.06 5.23 4.81 5.43 5.24 0.13", "113 (Ga3) 1.86 2.00 3.57 3.37 3.67 3.58 0.19", "114 (InGa2) 1.85 2.06 2.82 2.69 2.95 2.81 0.82", "115 (InZn3) 1.85 2.24 3.17 2.88 3.36 3.17 0.59", "116 (In2Zn2) 1.92 2.17 0.84 0.89 0.86 0.84 0.63", "117 (In3Ga) 2.03 2.50 5.10 4.74 5.37 5.11 0.54", "118 (InGa2Zn) 1.86 2.33 3.16 3.01 3.25 3.17 0.64", "119 (In3Ga) 1.96 2.28 -1.73 -1.60 -1.80 -1.70 0.91", "120 (In2GaZn) 1.86 2.51 -2.89 -2.77 -3.02 -2.90 0.54", "121 (InGaZn) 1.83 2.17 3.32 3.03 3.50 3.32 0.45", "122 (In2Zn) 1.91 2.11 3.35 3.09 3.54 3.35 0.39", "123 (InGa2) 1.83 2.10 4.78 4.35 5.06 4.79 0.01", "124 (Ga2Zn) 1.84 1.93 3.70 3.37 3.85 3.72 0.29", "125 (Ga2Zn) 1.85 1.93 3.15 2.95 3.28 3.17 0.20", "126 (In3) 2.08 2.14 4.62 4.15 4.93 4.60 0.54", "127 (In2Zn) 1.85 2.08 4.57 4.02 4.84 4.58 0.55", "128 (InGa2Zn) 1.86 2.37 2.96 2.81 3.10 2.97 0.97", "129 (InGaZn2) 1.92 2.18 1.52 -1.40 1.63 1.52 0.93", "130 (Ga2Zn) 1.93 1.97 5.38 5.04 5.56 5.39 0.50", "131 (In3Ga) 1.91 2.22 1.97 1.83 2.11 1.97 0.55", "132 (Ga2Zn) 1.84 1.92 4.64 4.36 4.79 4.64 0.30", "133 (InGaZn) 1.82 2.11 5.63 5.27 5.79 5.63 0.61", "134 (Ga2Zn2) 1.93 2.13 2.80 2.81 2.83 2.81 0.44", "135 (InGaZn) 1.83 2.07 4.71 4.31 4.90 4.71 0.32", "136 (In3Ga) 2.02 2.29 -1.36 -1.18 -1.52 -1.35 0.45", "137 (In2Zn) 1.92 2.12 4.93 4.51 5.16 4.93 0.53", "138 (In2Ga) 1.90 2.09 3.48 3.14 3.73 3.49 0.16", "139 (InGa2) 1.79 2.13 -4.30 -4.06 -4.43 -4.30 0.86", "140 (In2GaZn) 1.87 2.37 2.51 2.41 2.54 2.50 0.74", "141 (In2GaZn) 1.84 2.27 -2.86 -2.77 -2.92 -2.86 0.26", "142 (GaZn3) 1.94 2.02 1.29 1.34 1.28 1.28 0.80", "143 (InGaZn2) 1.91 2.25 3.36 3.07 3.54 3.35 0.67", "144 (In2GaZn) 1.93 2.25 2.30 2.15 2.43 2.31 0.42", "145 (In2GaZn) 1.89 2.25 2.59 2.43 2.74 2.59 0.85", "146 (InGaZn2) 1.85 2.36 -3.25 -3.07 -3.32 -3.25 0.81", "147 (In2Ga2) 1.87 2.45 2.37 2.19 2.54 2.37 0.99", "148 (InGa2Zn) 1.96 2.29 -2.04 -1.99 -2.08 -2.05 0.95", "149 (In2Zn2) 1.97 2.17 3.34 3.10 3.51 3.32 0.87", "150 (In2Ga) 1.84 2.11 5.46 5.03 5.76 5.47 0.25", "151 (Ga2Zn) 1.83 1.94 6.09 5.67 6.27 6.10 0.06", "152 (In3) 2.06 2.13 4.75 4.27 5.07 4.75 0.41", "153 (In2GaZn) 1.89 2.20 2.26 2.11 2.40 2.27 0.40", "154 (In2Ga) 1.82 2.15 5.00 4.63 5.24 5.01 0.10", "155 (InGa3) 1.87 2.21 2.05 1.96 2.13 2.05 0.28", "156 (In2Ga) 1.79 2.17 3.72 3.41 3.92 3.73 0.61", "157 (In2Ga) 1.90 2.12 5.27 4.89 5.53 5.27 0.59", "158 (In2Ga2) 1.98 2.22 -1.23 -1.21 1.25 1.21 0.99", "159 (InGa2Zn) 1.90 2.20 -2.45 -2.42 -2.49 -2.45 0.69", "160 (InGaZn) 1.87 2.10 4.38 4.07 4.57 4.39 0.25", "161 (In3Ga) 1.95 2.34 1.76 1.76 1.81 1.74 0.44", "162 (InGaZn) 1.86 2.21 -3.00 -2.90 -3.11 -3.01 0.57", "163 (InGaZn) 1.83 2.17 5.40 5.05 5.58 5.41 0.24", "164 (In2Ga) 1.93 2.19 4.18 3.87 4.40 4.18 0.33", "165 (InGa2) 1.81 2.15 5.30 4.96 5.46 5.31 0.50", "166 (InGaZn) 1.82 2.13 5.10 4.63 5.37 5.10 0.80", "167 (In2Zn2) 1.99 2.22 1.88 1.80 1.98 1.86 0.76"], "mean_size_of_C_Q_MHz": {"all": {"r²SCAN": 3.66, "LAK": 3.41, "HSE06": 3.82, "semicore r²SCAN": 3.66}, "the 54 with 3 metals": {"r²SCAN": 4.62, "LAK": 4.28, "HSE06": 4.83, "semicore r²SCAN": 4.63}, "the 42 with 4 metals": {"r²SCAN": 2.41, "LAK": 2.28, "HSE06": 2.52, "semicore r²SCAN": 2.41}}}, "run_times": ["r²SCAN ground state, with core levels and field gradients, in VASP (168 atoms): 1,881 s on 16 vCPUs (Intel Xeon).", "LAK ground state, with core levels and field gradients, in VASP (168 atoms): 911 s on 16 vCPUs (AMD EPYC).", "HSE06 ground state, with core levels and field gradients, in VASP (168 atoms): 3,880 s on 16 vCPUs (AMD EPYC).", "semicore r²SCAN ground state, with core levels and field gradients, in VASP (168 atoms): 3,242 s on 16 vCPUs (Intel Xeon)."]}